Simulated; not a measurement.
{"formula": "LaNiPdSn2", "space_group": "P4/nmm", "property": "optical response and colour of a metal", "method": {"name": "r²SCAN", "program": "dft", "known_error": "In our tests on 21 metals, its reflectance near 633 nm missed the measured one by 4 percentage points in the median, but by 19 to 28 in copper, TiN and AuAl₂, and in an earlier test by 38 in VN."}, "notes": ["The spectrum is that of independent particles, without local fields or spin–orbit coupling. The free electrons' damping isn't calculated, but taken as 0.1 eV. The transitions between bands are smeared by 0.1 eV, and their lifetimes, which would smooth peaks and dips, are left out.", "A reflectance is a flat surface's at normal incidence, and the colour is that of its mirror reflection in daylight. They and ε are means over polarisations. The film is free-standing and has that mean ε, and the sunlight is AM1.5G. The sphere is far smaller than the wavelength, and a value for a range is a mean over photon energy. The dip is the lowest clear local minimum from 390 to 750 nm, and its place is only rough.", "r²SCAN misplaces the f levels of La, so the transitions from or to them are unreliable.", "The lowest plasmon is taken as the first energy at which ε₁ rises through zero with an ε₂ under 2, or under 5 if that zero is sharp. The strongest peak of energy loss can lie far higher. Over 8 eV ε₁ often grazes zero, so the plasmon can be many eV wide, and another zero could have counted. Its energy hasn't been tested against measurement."], "values": {"unscreened_plasma_energy_of_free_electrons_eV": 4.47, "least_unscreened_plasma_energy_over_polarisations_eV": 3.88, "polarisation_of_plasmon_and_onset": "across c", "lowest_plasmon_eV": 13.07, "interband_onset_eV": null, "reflectance_percent": {"450 nm": 37, "550 nm": 46, "633 nm": 52, "650 nm": 52}, "permittivity_at_633_nm": {"ε1": -2.8, "ε2": 14}, "dip_in_reflectance": {"wavelength_nm": 430, "reflectance_percent": 36}, "interband_ε2": {"0.5 eV": 53, "0.75 eV": 33, "1 eV": 25, "1.25 eV": 19, "1.5 eV": 14, "2 eV": 13, "3 eV": 9.5, "5 eV": 7.4}, "plasmonic_quality_−ε1/ε2_at_633_nm": 0.2, "colour_CIELAB": {"L*": 74, "a*": 2, "b*": 10, "C*": 10}, "sunlight_absorbed_by_an_opaque_piece_percent": 44, "daylight_through_a_10_nm_film_percent": 37, "width_of_hyperbolic_range_eV": 0.0, "absorption_of_a_small_sphere_in_water_um2_per_um3": {"400 to 700 nm": 21, "700 to 1350 nm": 7.5}, "mean_interband_ε2_from_800_to_2500_nm": 27}, "structure": {"origin_choice": 2, "cell": {"a": 4.546, "c": 10.326}, "sites": [["La", "2c", 0.25, 0.25, 0.2488], ["Ni", "2c", 0.25, 0.25, 0.6183], ["Pd", "2a", 0.75, 0.25, 0], ["Sn", "2b", 0.75, 0.25, 0.5], ["Sn", "2c", 0.25, 0.25, 0.8611]], "relaxed_in": "r²SCAN", "starting_structure": "a guess, made by putting other elements into another crystal's structure, and relaxing or resizing it with learned potentials"}, "ground_state": {"method": "r²SCAN", "program": "dft", "energy_above_hull_meV_per_atom": 0, "magnetic_order": "none"}, "notes_on_the_results": {"notes": ["The free electrons' plasma energy is 4.47 eV (4.7 across c and 3.9 along c). The plasmon is given for light polarised across c, where the crystal conducts best. That polarisation's ε₁ first rises through zero at 1.59 eV, but with an ε₂ of 17 that is too damped to count as a plasmon. The lowest zero that is sharp, or has little loss, is the plasmon at 13.07 eV.", "Up to 8 eV, the mean ε₂ of the transitions between bands has a local peak of 12 at 3.6 eV. For light polarised across c, the ε₂ of the transitions between bands is already over 1 at 0.3 eV, the lowest energy that is looked at, so no onset is given. A clear window, in which it stays under 1 just above the plasmon, is looked for only where the plasmon lies under 5 eV.", "At 633 nm, depending on the polarisation, it reflects 55% across c and 45% along c, a contrast of 10 points.", "The absorption of a small sphere of it in water has no strong, clear peak between 0.5 and 5 eV, but rises to 64 μm² per μm³ by 5 eV. The sphere's plasmon needs ε₁ near −3.5 and a small ε₂.", "From 3.90 eV to 4.45 eV, ε₁ is negative for one polarisation and positive for another, and that is the widest of several such stretches. But to count as hyperbolic it has to be larger in size than ε₂ in both, and no such range is 0.05 eV wide. Within that stretch it comes nearest at 4.00 eV, where ε is −1.2 + 13i across c and 0.85 + 9.6i along c."]}, "run_times": {"this_property": ["r²SCAN single point with independent-particle optics (10 atoms, 294 k-points, 147-point k-mesh for the optics, 183 bands, k·p interpolation between the k-points): 51 s on 4 vCPUs (AMD EPYC)."]}}